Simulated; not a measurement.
{"formula": "La2Te4O11", "space_group": "C2/c", "property": "barrier to an ion's migration", "of": {"ion": "La", "charge": 3, "mechanism": "vacancy", "path": "the easiest"}, "method": {"name": "HSE06 in a supercell, on paths from nudged elastic bands in the learned potential PET-MAD", "program": "The DFT code, with UPET 0.3.1 and ASE 3.30 for the paths", "known_error": "In our tests on 21 barriers of charged defects in insulators, nearly all of them vacancies, HSE06 missed the measured one by 0.16 eV on average and was too low in 17, where r²SCAN missed by 0.13 eV; none of those had a charge of over 2, for which supercells err more."}, "notes": ["The barrier is the least energy, above the lowest form of one isolated vacancy, at which the hops that were found join into an endless path. The energy to make the vacancy, its binding to other defects, and zero-point motion are left out.", "The supercell has 102 atoms and repeats every 10.2 Å, with the crystal's lattice held. The vacancy is made by removing La³⁺, against a uniform background charge, so no polaron goes with it. A real vacancy may take a lower charge than that. The lattice is r²SCAN's, and HSE06's own could give another barrier. The potential has no notion of charge, so its own energies may be those of another charge.", "The potential's own figures come from structures that the learned potential PET-MAD relaxed and DFT didn't. The potential was trained on r²SCAN, and has no notion of charge.", "HSE06 samples the supercell's whole zone with one special k-point.", "The search follows a limited number of forms and hops, and can miss a lower path.", "Fixed settings of the search for hops, unless a run says otherwise: BFGS relaxes the defect's forms to 0.015 eV/Å or for 150 steps, whichever comes first. Each hop is first relaxed halfway along, in up to 5 of the roomiest ways past the atoms in between. Only hops that may bear on a barrier, and a few more, get a band, by one of those ways. Another way gets one only if its middle lies below that band's top, so a lower way can be missed. A band starts with 5 to 9 images between its ends, and has springs of 1 eV/Å² and the improved tangent. FIRE moves it to 0.3 eV/Å or for 25 steps, and then, with its top image climbing and looser limits for the others, to 0.04 eV/Å or for 80 steps. A band that passes a resting place is split there. A top image that hasn't settled is then moved on its own, by BFGS. A hop is given up if its ends relax to other places, if over 0.12 eV/Å is left on its top image, or if an atom jumps over 2.2 Å between images. In a larger cell BFGS relaxes each form and saddle to 0.01 eV/Å or for 110 steps, with a saddle kept from moving along its unstable mode, or along its band if none is found. It counts as lost there if its fastest atom's distance to one of its 4 nearest neighbours changes by over 0.3 Å. Any band still running 120 minutes into the search is stopped, and so is any relaxation at 180 minutes.", "Fixed settings of the denser bands in PET-MAD: up to 12 hops that still have no saddle, and may decide the easiest path or the barrier that was asked for, get such bands from two starts, and keep the lower. Those have 7 to 35 images between their ends, whatever number the run has set, and springs of 5 eV/Å². FIRE moves them whole for up to 250 steps, and only then do their top images climb, by BFGS. They are given up 220 minutes into the search, and in this potential the search's other two limits on time are 180 minutes longer than usual.", "Fixed settings of DFT's correction of a hop: it takes up to 10 quasi-Newton steps, which start from the potential's force constants and move no atom over 0.2 Å. They end once the next is predicted to change the energy by under 0.02 eV, or 0.06 after the last that is allowed, and that change is added. A saddle whose first forces reach 0.15 eV/Å (rms) is also tested by a step off it, if any step is left. HSE06 takes its own such steps after the semilocal functional's, from that one's geometry and force constants wherever it has settled the cell.", "The values leave out spin–orbit coupling.", "The remaining notes are on the crystal's structure and ground state.", "The gap in r²SCAN is typically 20 to 30% too narrow, by our tests."], "values": {"barrier_eV": 1.8, "path_crosses_the_crystal": "along ⟨110⟩, or along a like direction in a separate row", "hops_calculated_in_DFT": [{"between": "two La sites", "length_Å": 4.02, "saddle_above_the_lowest_form_eV": 1.8}], "neighbours_of_the_moving_ion": {"at_the_limiting_saddle": "4 O at 2.21 to 2.53 Å", "nearest_other_atom_there": "O at 2.70 Å", "nearest_O_there_had_they_not_moved": "1.54 to 2.99 Å", "nearest_O_when_it_is_on_its_lattice_site": "8 at 2.41 to 2.69 Å"}, "by_the_learned_potential_alone": {"barrier_without_size_correction_eV": 1.65, "energies_along_the_limiting_hop_without_size_correction_eV": [0.0, 0.24, 0.69, 1.26, 1.65, 1.24, 0.71, 0.24, 0.0], "limiting_hop_bows_by_Å": 0.1}}, "structure": {"cell": {"a": 12.864, "b": 5.318, "c": 16.556, "beta": 105.32}, "sites": [["La", "8f", 0.1184, 0.2453, 0.038], ["Te", "8f", 0.1177, 0.2278, 0.7019], ["Te", "8f", 0.1324, 0.2203, 0.3723], ["O", "4e", 0, 0.651, 0.25], ["O", "8f", 0.0261, 0.0968, 0.6026], ["O", "8f", 0.075, 0.3754, 0.4527], ["O", "8f", 0.1443, 0.4508, 0.1717], ["O", "8f", 0.2066, 0.0389, 0.9411], ["O", "8f", 0.2513, 0.4281, 0.3722]], "relaxed_in": "r²SCAN", "starting_structure": "a measured one from the Crystallography Open Database"}, "ground_state": {"method": "r²SCAN", "program": "dft", "energy_above_hull_meV_per_atom": 0, "magnetic_order": "none"}, "notes_on_the_results": {"notes": ["The path also needs 1 other kind of hop, with a lower saddle, which this calculation left to the potential.", "The barrier isn't corrected for the strain between the defect and its periodic copies, which is often worth 0.1 eV. The potential's correction, from a cell of 306 atoms (15.9 Å), wasn't applied, since its energies shift there against each other by up to 0.27 eV, which is more than strain would explain, so the cell's size may matter more than usual. The potential's own barrier is about the same in both cells, at 1.65 and 1.61 eV. By a sum over point charges, the charge's interaction with its copies makes the barrier too high by about 2.4 eV divided by the static permittivity, which wasn't calculated.", "For comparison, r²SCAN by the DFT code puts the limiting saddle 1.87 eV above the same form of the vacancy, in the same supercell, where HSE06 has 1.80.", "On the vacancy as r²SCAN had relaxed it, HSE06 found forces of 0.37 eV/Å (rms), and took 1 step, which moved atoms by up to 0.11 Å. On the saddle as r²SCAN had relaxed it, HSE06 found forces of 0.38 eV/Å (rms), and took 1 step, which moved atoms by up to 0.09 Å.", "Of 4 candidate hops, the potential has a finished band for each. With no correction for the cell's size, it has the limiting hop's top at 1.65 eV. The lowest hops that this calculation left to the potential are one of 3.91 Å, with its top at 1.16 eV; one of 3.95 Å, at 2.09 eV; one of 5.32 Å along b, at 2.79 eV.", "In the supercell the potential has 1.65 eV for the saddle that limits its own easiest path, and on the same structures, with no atom moved, a second potential, PET-OMat, has 1.78 eV."]}, "run_times": {"this_property": ["HSE06 single point, 6 runs: from 27 s (34 atoms, 5 k-points) to 2.7 min (101 atoms, 1 k-point, charged cell) on 16 vCPUs, summing to 11 min.", "r²SCAN single point, 6 runs: from 12 s (34 atoms, 5 k-points) to 1.8 min (101 atoms, 1 k-point, charged cell) on 4 vCPUs (Intel Xeon), summing to 6.2 min.", "The learned potential PET-MAD, relaxations and nudged elastic bands for a vacancy's hops, then single points of the smaller cell in PET-OMat (101 atoms, at least 4 paths, minima and saddles relaxed again with 305 atoms): 8.6 min on 16 vCPUs (AMD EPYC).", "The learned potential PET-MAD, finite-difference Hessian to precondition DFT's steps, 2 runs (101 atoms): 89 to 94 s each on 4 vCPUs (Intel Xeon).", "Together these used 5.7 vCPU-hours."]}}